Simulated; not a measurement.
{"formula": "Zr3Zn3C", "space_group": "Fd-3m", "property": "electric field gradients and quadrupole couplings", "method": {"name": "r²SCAN", "program": "dft", "known_error": "In our tests on 74 crystals, 83 quadrupole couplings of various elements lay typically 10% from the measured ones, and within 25% four times in five, though small ones can be far off."}, "notes": ["The gradients are for atoms at rest. Vzz is the tensor's principal value of largest size. A coupling is the size of eQVzz/h, for the isotope's tabulated quadrupole moment Q (Stone, IAEA, INDC(NDS)-0833, 2021). A site's number counts its element's sites in the structure's order."], "caution": "Some of these results are doubtful; see the notes after them.", "structure": {"origin_choice": 2, "cell": {"a": 12.182}, "sites": [["Zr", "48f", 0.4342, 0.125, 0.125], ["Zn", "16c", 0, 0, 0], ["Zn", "32e", 0.2047, 0.2047, 0.2047], ["C", "16d", 0.5, 0.5, 0.5]], "relaxed_in": "r²SCAN", "starting_structure": "a calculated one from the Materials Project"}, "values": {"sites": {"Zr": {"Vzz_1e21_V_per_m2": -12.8, "asymmetry": 0.17, "isotope": "91Zr", "quadrupole_coupling_size_MHz": 54.6, "highest_NQR_line_MHz": 16.3}, "Zn1": {"Vzz_1e21_V_per_m2": 1.64, "asymmetry": 0.0, "Vzz_axis": "along ⟨111⟩", "isotope": "67Zn", "quadrupole_coupling_size_MHz": 4.84, "highest_NQR_line_MHz": 1.45}, "Zn2": {"Vzz_1e21_V_per_m2": -0.53, "asymmetry": 0.0, "Vzz_axis": "along ⟨111⟩", "isotope": "67Zn", "quadrupole_coupling_size_MHz": 1.57, "highest_NQR_line_MHz": 0.471}, "C": {"Vzz_1e21_V_per_m2": -0.28, "asymmetry": 0.0}}}, "ground_state": {"method": "r²SCAN", "program": "dft", "energy_above_hull_meV_per_atom": 0, "magnetic_order": "none"}, "notes_on_the_results": {"notes": ["At Zr and C, a coarser mesh of k-points may change the gradient by up to a quarter, or by 0.04 × 10²¹ V/m² where it is small."]}, "run_times": {"this_property": ["r²SCAN single point with electric field gradients (28 atoms, 6×6×6 k-mesh): 11 s on 16 vCPUs (AMD EPYC).", "r²SCAN single point with electric field gradients (28 atoms, 5×5×5 k-mesh): 18 s on 4 vCPUs (AMD EPYC).", "Together these used 4.1 vCPU-minutes."]}}